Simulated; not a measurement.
{"series": "dissociative adsorption, as the crystal changes (reaction: Ge₂H₆(g) → GeH₃* + GeH₃*; face: (001)-2×1; cover of the other sites: none; site: whichever two nearby dimer atoms give the lowest path; strain: strained by −3.0% in its plane)", "what_changes": "the crystal", "about": "These values are gathered from the members' own records, and the series may have further members that aren't given here. A pair of members is compared in the methods that have both. The methods disagree on it if two put it in opposite orders, each by more than any stated margin, and it's otherwise too close to tell if one is within that margin. Signs are counted likewise. A percentage is null where the mean size is within the margin. Agreement between methods doesn't show that they're right.", "quantities": [{"quantity": "the barrier from the lowest earlier minimum on the surface to the saddle, in eV", "methods_and_checks": ["Plane-wave PAW DFT on slabs in the DFT code, with no zero-point terms. A learned potential proposed the structures, r²SCAN+rVV10 converged them, and any other method is a single point on those. This sort of step missed our check against measurements. Against 3 measured activation energies of hydrides' and HCl's sticking on Si(001) and Ge(001), with zero-point terms added and the lowest of our mechanisms for each, r²SCAN+rVV10 was off by 0.33 eV on average (98% of their mean size), and too low in each. On the same structures the error was 0.26 eV (77%) in HSE06-D3(BJ), 0.21 eV (62%) in rev-vdW-DF2, 0.19 eV (57%) in RPBE. An apparent activation energy of sticking is only a rough measure of the saddle's energy from the gas. RPBE has no dispersion term, so can put a state that dispersion binds, as it does a large adsorbed molecule, far too high. The methods' agreement is therefore also counted without it."], "members": [{"member": "Ge, at whichever two nearby dimer atoms give the lowest path (bare Ge and bare Ge)", "r²SCAN+rVV10": 0.62, "HSE06-D3(BJ)": 0.61, "rev-vdW-DF2": 0.65, "RPBE": 0.83}, {"member": "Si, at whichever two nearby dimer atoms give the lowest path (bare Si and bare Si)", "note": "Its own record lists a doubt.", "r²SCAN+rVV10": 0.69, "HSE06-D3(BJ)": 0.62, "rev-vdW-DF2": 0.67, "RPBE": 0.85}], "agreement": {"margin": 0.03, "all methods but RPBE": {"on_each_member's_sign": {"agree": 2, "disagree": 0}, "on_each_pair's_order": {"agree": 0, "disagree": 0, "too_close_to_tell": 1}}, "all methods": {"on_each_member's_sign": {"agree": 2, "disagree": 0}, "on_each_pair's_order": {"agree": 0, "disagree": 0, "too_close_to_tell": 1}}, "HSE06-D3(BJ) against r²SCAN+rVV10": {"on_each_member's_sign": {"agree": 2, "disagree": 0}, "on_each_pair's_order": {"agree": 0, "disagree": 0, "too_close_to_tell": 1}, "mean_difference": -0.04, "mean_absolute_difference_as_percent_of_the_mean_size": 6.1, "mean_absolute_difference_in_changes_between_members_as_percent_of_their_mean_size": 85.7}, "rev-vdW-DF2 against r²SCAN+rVV10": {"on_each_member's_sign": {"agree": 2, "disagree": 0}, "on_each_pair's_order": {"agree": 0, "disagree": 0, "too_close_to_tell": 1}, "mean_difference": 0.005, "mean_absolute_difference_as_percent_of_the_mean_size": 3.8, "mean_absolute_difference_in_changes_between_members_as_percent_of_their_mean_size": 71.4}, "RPBE against r²SCAN+rVV10": {"on_each_member's_sign": {"agree": 2, "disagree": 0}, "on_each_pair's_order": {"agree": 0, "disagree": 0, "too_close_to_tell": 1}, "mean_difference": 0.185, "mean_absolute_difference_as_percent_of_the_mean_size": 28.2, "mean_absolute_difference_in_changes_between_members_as_percent_of_their_mean_size": 71.4}}}, {"quantity": "the largest rise on the whole way from the reactants to the products, any desorption included, in eV", "methods_and_checks": ["Plane-wave PAW DFT on slabs in the DFT code, with no zero-point terms. A learned potential proposed the structures, r²SCAN+rVV10 converged them, and any other method is a single point on those. This sort of step missed our check against measurements. Against 3 measured activation energies of hydrides' and HCl's sticking on Si(001) and Ge(001), with zero-point terms added and the lowest of our mechanisms for each, r²SCAN+rVV10 was off by 0.33 eV on average (98% of their mean size), and too low in each. On the same structures the error was 0.26 eV (77%) in HSE06-D3(BJ), 0.21 eV (62%) in rev-vdW-DF2, 0.19 eV (57%) in RPBE. An apparent activation energy of sticking is only a rough measure of the saddle's energy from the gas. RPBE has no dispersion term, so can put a state that dispersion binds, as it does a large adsorbed molecule, far too high. The methods' agreement is therefore also counted without it."], "members": [{"member": "Ge, at whichever two nearby dimer atoms give the lowest path (bare Ge and bare Ge)", "r²SCAN+rVV10": 0.62, "HSE06-D3(BJ)": 0.61, "rev-vdW-DF2": 0.65, "RPBE": 1.04}, {"member": "Si, at whichever two nearby dimer atoms give the lowest path (bare Si and bare Si)", "note": "Its own record lists a doubt.", "r²SCAN+rVV10": 0.69, "HSE06-D3(BJ)": 0.62, "rev-vdW-DF2": 0.67, "RPBE": 0.89}], "agreement": {"margin": 0.03, "all methods but RPBE": {"on_each_member's_sign": {"agree": 2, "disagree": 0}, "on_each_pair's_order": {"agree": 0, "disagree": 0, "too_close_to_tell": 1}}, "all methods": {"on_each_member's_sign": {"agree": 2, "disagree": 0}, "on_each_pair's_order": {"agree": 0, "disagree": 1}}, "HSE06-D3(BJ) against r²SCAN+rVV10": {"on_each_member's_sign": {"agree": 2, "disagree": 0}, "on_each_pair's_order": {"agree": 0, "disagree": 0, "too_close_to_tell": 1}, "mean_difference": -0.04, "mean_absolute_difference_as_percent_of_the_mean_size": 6.1, "mean_absolute_difference_in_changes_between_members_as_percent_of_their_mean_size": 85.7}, "rev-vdW-DF2 against r²SCAN+rVV10": {"on_each_member's_sign": {"agree": 2, "disagree": 0}, "on_each_pair's_order": {"agree": 0, "disagree": 0, "too_close_to_tell": 1}, "mean_difference": 0.005, "mean_absolute_difference_as_percent_of_the_mean_size": 3.8, "mean_absolute_difference_in_changes_between_members_as_percent_of_their_mean_size": 71.4}, "RPBE against r²SCAN+rVV10": {"on_each_member's_sign": {"agree": 2, "disagree": 0}, "on_each_pair's_order": {"agree": 0, "disagree": 1}, "mean_difference": 0.31, "mean_absolute_difference_as_percent_of_the_mean_size": 47.3, "mean_absolute_difference_in_changes_between_members_as_percent_of_their_mean_size": 314.3}}}, {"quantity": "the saddle's energy from the gas, in eV", "methods_and_checks": ["Plane-wave PAW DFT on slabs in the DFT code, with no zero-point terms. A learned potential proposed the structures, r²SCAN+rVV10 converged them, and any other method is a single point on those. This sort of step missed our check against measurements. Against 3 measured activation energies of hydrides' and HCl's sticking on Si(001) and Ge(001), with zero-point terms added and the lowest of our mechanisms for each, r²SCAN+rVV10 was off by 0.33 eV on average (98% of their mean size), and too low in each. On the same structures the error was 0.26 eV (77%) in HSE06-D3(BJ), 0.21 eV (62%) in rev-vdW-DF2, 0.19 eV (57%) in RPBE. An apparent activation energy of sticking is only a rough measure of the saddle's energy from the gas. RPBE has no dispersion term, so can put a state that dispersion binds, as it does a large adsorbed molecule, far too high. The methods' agreement is therefore also counted without it."], "members": [{"member": "Ge, at whichever two nearby dimer atoms give the lowest path (bare Ge and bare Ge)", "r²SCAN+rVV10": 0.01, "HSE06-D3(BJ)": -0.19, "rev-vdW-DF2": 0.16, "RPBE": 1.04}, {"member": "Si, at whichever two nearby dimer atoms give the lowest path (bare Si and bare Si)", "note": "Its own record lists a doubt.", "r²SCAN+rVV10": -0.01, "HSE06-D3(BJ)": -0.3, "rev-vdW-DF2": 0.0, "RPBE": 0.89}], "agreement": {"margin": 0.03, "all methods but RPBE": {"on_each_member's_sign": {"agree": 0, "disagree": 1, "too_close_to_tell": 1}, "on_each_pair's_order": {"agree": 0, "disagree": 0, "too_close_to_tell": 1}}, "all methods": {"on_each_member's_sign": {"agree": 0, "disagree": 2}, "on_each_pair's_order": {"agree": 0, "disagree": 0, "too_close_to_tell": 1}}, "HSE06-D3(BJ) against r²SCAN+rVV10": {"on_each_member's_sign": {"agree": 0, "disagree": 0, "too_close_to_tell": 2}, "on_each_pair's_order": {"agree": 0, "disagree": 0, "too_close_to_tell": 1}, "mean_difference": -0.245, "mean_absolute_difference_as_percent_of_the_mean_size": null, "mean_absolute_difference_in_changes_between_members_as_percent_of_their_mean_size": null}, "rev-vdW-DF2 against r²SCAN+rVV10": {"on_each_member's_sign": {"agree": 0, "disagree": 0, "too_close_to_tell": 2}, "on_each_pair's_order": {"agree": 0, "disagree": 0, "too_close_to_tell": 1}, "mean_difference": 0.08, "mean_absolute_difference_as_percent_of_the_mean_size": null, "mean_absolute_difference_in_changes_between_members_as_percent_of_their_mean_size": null}, "RPBE against r²SCAN+rVV10": {"on_each_member's_sign": {"agree": 0, "disagree": 0, "too_close_to_tell": 2}, "on_each_pair's_order": {"agree": 0, "disagree": 0, "too_close_to_tell": 1}, "mean_difference": 0.965, "mean_absolute_difference_as_percent_of_the_mean_size": null, "mean_absolute_difference_in_changes_between_members_as_percent_of_their_mean_size": null}}}, {"quantity": "the adsorption energy, in eV", "methods_and_checks": ["Plane-wave PAW DFT on slabs in the DFT code, with no zero-point terms. A learned potential proposed the structures, r²SCAN+rVV10 converged them, and any other method is a single point on those. This sort of step missed our check against measurements. Against 3 measured activation energies of hydrides' and HCl's sticking on Si(001) and Ge(001), with zero-point terms added and the lowest of our mechanisms for each, r²SCAN+rVV10 was off by 0.33 eV on average (98% of their mean size), and too low in each. On the same structures the error was 0.26 eV (77%) in HSE06-D3(BJ), 0.21 eV (62%) in rev-vdW-DF2, 0.19 eV (57%) in RPBE. An apparent activation energy of sticking is only a rough measure of the saddle's energy from the gas. RPBE has no dispersion term, so can put a state that dispersion binds, as it does a large adsorbed molecule, far too high. The methods' agreement is therefore also counted without it."], "members": [{"member": "Ge, at whichever two nearby dimer atoms give the lowest path (bare Ge and bare Ge)", "r²SCAN+rVV10": -0.61, "HSE06-D3(BJ)": -0.8, "rev-vdW-DF2": -0.49, "RPBE": 0.21}, {"member": "Si, at whichever two nearby dimer atoms give the lowest path (bare Si and bare Si)", "note": "Its own record lists a doubt.", "r²SCAN+rVV10": -0.7, "HSE06-D3(BJ)": -0.92, "rev-vdW-DF2": -0.67, "RPBE": 0.04}], "agreement": {"margin": 0.03, "all methods but RPBE": {"on_each_member's_sign": {"agree": 2, "disagree": 0}, "on_each_pair's_order": {"agree": 1, "disagree": 0}}, "all methods": {"on_each_member's_sign": {"agree": 0, "disagree": 2}, "on_each_pair's_order": {"agree": 1, "disagree": 0}}, "HSE06-D3(BJ) against r²SCAN+rVV10": {"on_each_member's_sign": {"agree": 2, "disagree": 0}, "on_each_pair's_order": {"agree": 1, "disagree": 0}, "mean_difference": -0.205, "mean_absolute_difference_as_percent_of_the_mean_size": 31.3, "mean_absolute_difference_in_changes_between_members_as_percent_of_their_mean_size": 33.3}, "rev-vdW-DF2 against r²SCAN+rVV10": {"on_each_member's_sign": {"agree": 2, "disagree": 0}, "on_each_pair's_order": {"agree": 1, "disagree": 0}, "mean_difference": 0.075, "mean_absolute_difference_as_percent_of_the_mean_size": 11.5, "mean_absolute_difference_in_changes_between_members_as_percent_of_their_mean_size": 100.0}, "RPBE against r²SCAN+rVV10": {"on_each_member's_sign": {"agree": 0, "disagree": 2}, "on_each_pair's_order": {"agree": 1, "disagree": 0}, "mean_difference": 0.78, "mean_absolute_difference_as_percent_of_the_mean_size": 119.1, "mean_absolute_difference_in_changes_between_members_as_percent_of_their_mean_size": 88.9}}}, {"quantity": "the reaction energy, in eV", "methods_and_checks": ["Plane-wave PAW DFT on slabs in the DFT code, with no zero-point terms. A learned potential proposed the structures, r²SCAN+rVV10 converged them, and any other method is a single point on those. This sort of step missed our check against measurements. Against 3 measured activation energies of hydrides' and HCl's sticking on Si(001) and Ge(001), with zero-point terms added and the lowest of our mechanisms for each, r²SCAN+rVV10 was off by 0.33 eV on average (98% of their mean size), and too low in each. On the same structures the error was 0.26 eV (77%) in HSE06-D3(BJ), 0.21 eV (62%) in rev-vdW-DF2, 0.19 eV (57%) in RPBE. An apparent activation energy of sticking is only a rough measure of the saddle's energy from the gas. RPBE has no dispersion term, so can put a state that dispersion binds, as it does a large adsorbed molecule, far too high. The methods' agreement is therefore also counted without it."], "members": [{"member": "Ge, at whichever two nearby dimer atoms give the lowest path (bare Ge and bare Ge)", "r²SCAN+rVV10": -1.95, "HSE06-D3(BJ)": -2.14, "rev-vdW-DF2": -1.58, "RPBE": -0.97}, {"member": "Si, at whichever two nearby dimer atoms give the lowest path (bare Si and bare Si)", "note": "Its own record lists a doubt.", "r²SCAN+rVV10": -2.51, "HSE06-D3(BJ)": -2.72, "rev-vdW-DF2": -2.29, "RPBE": -1.64}], "agreement": {"margin": 0.03, "all methods but RPBE": {"on_each_member's_sign": {"agree": 2, "disagree": 0}, "on_each_pair's_order": {"agree": 1, "disagree": 0}}, "all methods": {"on_each_member's_sign": {"agree": 2, "disagree": 0}, "on_each_pair's_order": {"agree": 1, "disagree": 0}}, "HSE06-D3(BJ) against r²SCAN+rVV10": {"on_each_member's_sign": {"agree": 2, "disagree": 0}, "on_each_pair's_order": {"agree": 1, "disagree": 0}, "mean_difference": -0.2, "mean_absolute_difference_as_percent_of_the_mean_size": 9.0, "mean_absolute_difference_in_changes_between_members_as_percent_of_their_mean_size": 3.6}, "rev-vdW-DF2 against r²SCAN+rVV10": {"on_each_member's_sign": {"agree": 2, "disagree": 0}, "on_each_pair's_order": {"agree": 1, "disagree": 0}, "mean_difference": 0.295, "mean_absolute_difference_as_percent_of_the_mean_size": 13.2, "mean_absolute_difference_in_changes_between_members_as_percent_of_their_mean_size": 26.8}, "RPBE against r²SCAN+rVV10": {"on_each_member's_sign": {"agree": 2, "disagree": 0}, "on_each_pair's_order": {"agree": 1, "disagree": 0}, "mean_difference": 0.925, "mean_absolute_difference_as_percent_of_the_mean_size": 41.5, "mean_absolute_difference_in_changes_between_members_as_percent_of_their_mean_size": 19.6}}}]}